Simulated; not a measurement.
{"material": "amorphous B₀.₈Mg₀.₂O₁.₂N₀.₁₃ on GaN", "family": "amorphous insulators on GaN and silicon carbide", "design": {"channel": "GaN", "host": "B", "guest": "Mg", "share": 0.2, "nitrogen": 0.1}, "what": "one cell of amorphous B₀.₈Mg₀.₂O₁.₂N₀.₁₃", "formula": "Mg12B48N8O72", "method": "Quenched from the melt with the learned potential PET-MAD, which also gave the vibrations, and relaxed with its cell in r²SCAN (our DFT code). The gap with vibrations is from one snapshot, so its difference from the gap at rest is noisy. A gap is at Γ. It passes over one filled level for every 20 anions, and up to as many empty ones that are spread over fewer than ten atoms. The optical permittivity is from r²SCAN in VASP.", "check_against_measurements": {"summary": "Barriers for holes were compared with 18 photoemission values from three groups, mostly of simple oxides on GaN. A change of insulator within one group's values was 0.63 eV off, against 1.03 eV for predicting no change, but among the metal oxides alone it was hardly better than predicting no change. Barriers for electrons failed the same check (1.6 eV off, no better than no change), and oxynitrides, the interface's own dipole and the other properties are unchecked.", "properties": {"barrier for holes": {"bar": "missed, with an error in a change of 0.63 eV, where 0.5 was allowed and predicting no change gives 1.03", "least_change_taken_as_resolved": "0.65 eV"}}, "failed": {"barrier for electrons": "an error in a change of 1.63 eV, against a bar of 0.50 and 1.60 for predicting no change"}}, "known_limit": "Against 12 measured cases on GaN and SiC, ten of this method's conduction edges were within about 0.8 eV, as often high as low. MgO's was about 3 eV too low, and that of an oxide of Al and Ti 1.5 eV too high. So a change in the barrier for electrons between insulators was no better than predicting none.", "caveats": ["By our own rule, a cell is partly crystallised if its cations' strongest Bragg peak is over half a perfect crystal's. Glassy ones have 0.15 to 0.4 of it, and some lie between.", "The hybrid's gaps of these glasses can miss those of real films by about 2 eV either way. Silica's is 9.9 eV against a measured 8.9 (Afanas'ev and Stesmans, 2000), and MgO's barriers on GaN are 2.3 eV for holes and 0.1 for electrons, against a measured 1.2 and 2.8 (Supardan and colleagues, 2019)."], "quench_ps": 14.4, "partly_crystallised": false, "density_g_cm3": 1.88, "optical_permittivity_zz": 2.294, "gap_ev": {"r2scan": 5.049, "hse06": 6.145, "dielectric_dependent_pbe0": 8.642, "dielectric_dependent_pbe0_with_vibrations": 8.197}, "cations": {"B": {"anions_around": 2.938, "median_bond_angstrom": 1.375}, "Mg": {"anions_around": 4.75, "median_bond_angstrom": 2.046}}, "largest_force_left_ev_angstrom": 0.028, "structure_from_learned_potential": {"lattice_angstrom": [[12.459, 0.0, 0.0], [0.0, 12.459, 0.0], [0.0, 0.0, 12.459]], "sites_fractional": [["N", 0.1688, 0.542, 0.403], ["O", 0.1427, 0.9357, 0.3681], ["O", 0.4688, 0.2455, 0.1186], ["B", 0.8489, 0.45, 0.8042], ["O", 0.2953, 0.912, 0.2578], ["Mg", 0.9818, 0.9359, 0.3955], ["O", 0.7238, 0.1116, 0.6272], ["O", 0.8975, 0.176, 0.0634], ["O", 0.0366, 0.3638, 0.1039], ["O", 0.4667, 0.494, 0.4275], ["Mg", 0.4536, 0.0349, 0.427], ["O", 0.0681, 0.9447, 0.6965], ["O", 0.6026, 0.078, 0.127], ["B", 0.2259, 0.2049, 0.9518], ["B", 0.1165, 0.5086, 0.3059], ["B", 0.3196, 0.0543, 0.0192], ["O", 0.9857, 0.6799, 0.7402], ["O", 0.4384, 0.3263, 0.9551], ["B", 0.0853, 0.2271, 0.3475], ["O", 0.8726, 0.5167, 0.0318], ["B", 0.4857, 0.5058, 0.5342], ["B", 0.0529, 0.9811, 0.7972], ["O", 0.0982, 0.533, 0.5986], ["B", 0.4989, 0.2573, 0.015], ["N", 0.1446, 0.2911, 0.9565], ["B", 0.6489, 0.7425, 0.1233], ["Mg", 0.8813, 0.1807, 0.2133], ["N", 0.6522, 0.6636, 0.4], ["B", 0.8052, 0.4425, 0.2528], ["O", 0.9649, 0.6525, 0.1295], ["O", 0.9052, 0.0609, 0.3333], ["B", 0.6335, 0.0705, 0.2346], ["O", 0.7234, 0.4243, 0.3165], ["N", 0.7154, 0.7612, 0.0498], ["Mg", 0.4527, 0.1076, 0.1912], ["O", 0.9528, 0.7687, 0.562], ["B", 0.6584, 0.0471, 0.6873], ["O", 0.3927, 0.691, 0.2665], ["O", 0.7408, 0.0896, 0.9971], ["B", 0.749, 0.9004, 0.7936], ["O", 0.8765, 0.8173, 0.9556], ["B", 0.9681, 0.7256, 0.6538], ["B", 0.2049, 0.9957, 0.444], ["O", 0.3692, 0.192, 0.2957], ["B", 0.4663, 0.0946, 0.6705], ["O", 0.0306, 0.5962, 0.9582], ["O", 0.0316, 0.4394, 0.298], ["O", 0.3363, 0.4624, 0.2386], ["O", 0.1753, 0.4289, 0.814], ["B", 0.7846, 0.1085, 0.5384], ["B", 0.8571, 0.7806, 0.4945], ["O", 0.0064, 0.0272, 0.5304], ["B", 0.4482, 0.3927, 0.8655], ["B", 0.1307, 0.535, 0.5035], ["B", 0.7986, 0.0608, 0.3517], ["O", 0.5538, 0.0553, 0.3042], ["B", 0.3883, 0.6517, 0.6018], ["O", 0.7409, 0.0886, 0.2587], ["B", 0.2668, 0.4965, 0.8215], ["Mg", 0.0726, 0.5486, 0.7593], ["B", 0.4781, 0.7988, 0.5013], ["O", 0.0165, 0.2514, 0.2648], ["B", 0.4581, 0.7502, 0.2113], ["O", 0.4761, 0.7584, 0.9039], ["O", 0.7043, 0.8428, 0.8753], ["O", 0.5884, 0.49, 0.5689], ["O", 0.5862, 0.6342, 0.7894], ["O", 0.8435, 0.2188, 0.89], ["N", 0.9437, 0.4552, 0.858], ["B", 0.1915, 0.896, 0.2742], ["B", 0.3425, 0.898, 0.1527], ["B", 0.7653, 0.8062, 0.9607], ["B", 0.8883, 0.5729, 0.1275], ["O", 0.3681, 0.0875, 0.7293], ["O", 0.8319, 0.546, 0.2157], ["Mg", 0.6312, 0.4958, 0.4142], ["B", 0.9912, 0.3615, 0.2252], ["O", 0.6874, 0.9466, 0.7176], ["O", 0.1923, 0.2356, 0.3253], ["O", 0.8586, 0.9116, 0.7895], ["O", 0.2315, 0.5949, 0.7868], ["B", 0.2781, 0.1662, 0.3483], ["Mg", 0.6132, 0.493, 0.724], ["B", 0.0963, 0.0107, 0.6086], ["O", 0.4474, 0.1103, 0.5659], ["O", 0.0995, 0.2685, 0.7632], ["O", 0.1188, 0.7345, 0.0461], ["O", 0.5268, 0.3931, 0.7979], ["Mg", 0.3502, 0.8485, 0.9254], ["B", 0.5323, 0.6978, 0.846], ["B", 0.1697, 0.8063, 0.1086], ["Mg", 0.3488, 0.5742, 0.357], ["O", 0.2724, 0.1855, 0.8538], ["O", 0.3609, 0.468, 0.8591], ["O", 0.1255, 0.8431, 0.2042], ["Mg", 0.9528, 0.2952, 0.9691], ["B", 0.9459, 0.5255, 0.9502], ["O", 0.5832, 0.1958, 0.976], ["O", 0.2292, 0.3822, 0.1111], ["B", 0.8269, 0.1612, 0.9779], ["O", 0.2566, 0.147, 0.0388], ["B", 0.0369, 0.6642, 0.0474], ["O", 0.4419, 0.8894, 0.4644], ["O", 0.1329, 0.122, 0.6475], ["B", 0.2789, 0.6996, 0.7709], ["Mg", 0.287, 0.1004, 0.5882], ["O", 0.2679, 0.8441, 0.0755], ["O", 0.4422, 0.8428, 0.1542], ["O", 0.1636, 0.5387, 0.2068], ["N", 0.2749, 0.0799, 0.4224], ["O", 0.0504, 0.1916, 0.4446], ["B", 0.136, 0.3494, 0.0615], ["O", 0.0645, 0.0893, 0.8222], ["B", 0.6199, 0.6899, 0.3053], ["O", 0.7488, 0.0531, 0.449], ["O", 0.8706, 0.834, 0.4056], ["B", 0.0983, 0.1598, 0.7458], ["B", 0.6437, 0.1221, 0.0307], ["N", 0.3458, 0.0151, 0.9168], ["O", 0.878, 0.1684, 0.5303], ["O", 0.8747, 0.3583, 0.2175], ["B", 0.333, 0.0914, 0.8362], ["Mg", 0.361, 0.3152, 0.1988], ["O", 0.5854, 0.7875, 0.5384], ["N", 0.5807, 0.7188, 0.2075], ["O", 0.0225, 0.9143, 0.8797], ["O", 0.4159, 0.704, 0.5081], ["O", 0.344, 0.7101, 0.6819], ["O", 0.2527, 0.7777, 0.834], ["O", 0.4063, 0.5433, 0.6065], ["O", 0.7675, 0.7381, 0.5404], ["O", 0.5603, 0.0822, 0.7217], ["B", 0.9752, 0.1305, 0.4969], ["O", 0.1891, 0.9677, 0.5511], ["B", 0.2443, 0.4687, 0.1852], ["B", 0.1412, 0.3293, 0.8438], ["B", 0.92, 0.8784, 0.8757], ["O", 0.7665, 0.4564, 0.7497], ["B", 0.6664, 0.7314, 0.4945], ["O", 0.3595, 0.01, 0.1127]]}, "structure_after_r2scan": {"lattice_angstrom": [[12.543, 0.298, 0.193], [0.298, 11.871, -0.021], [0.193, -0.021, 12.318]], "sites_fractional": [["N", 0.171, 0.5559, 0.4007], ["O", 0.1201, 0.9038, 0.3743], ["O", 0.4455, 0.204, 0.1165], ["B", 0.8541, 0.4212, 0.7938], ["O", 0.2766, 0.8763, 0.2666], ["Mg", 0.9635, 0.9395, 0.4066], ["O", 0.751, 0.1319, 0.6472], ["O", 0.9047, 0.1819, 0.053], ["O", 0.043, 0.3799, 0.0959], ["O", 0.4697, 0.481, 0.4339], ["Mg", 0.4761, 0.0173, 0.4125], ["O", 0.038, 0.9561, 0.7058], ["O", 0.6255, 0.0724, 0.1193], ["B", 0.2286, 0.2057, 0.9451], ["B", 0.1264, 0.5199, 0.3019], ["B", 0.312, 0.0516, 0.0316], ["O", 0.979, 0.7136, 0.7441], ["O", 0.4302, 0.3369, 0.9777], ["B", 0.1041, 0.2238, 0.3376], ["O", 0.8669, 0.5194, 0.0178], ["B", 0.4867, 0.4939, 0.5414], ["B", 0.0386, 0.9992, 0.8074], ["O", 0.1001, 0.5614, 0.6004], ["B", 0.4881, 0.2516, 0.0262], ["N", 0.1519, 0.3033, 0.944], ["B", 0.6538, 0.7322, 0.1253], ["Mg", 0.9005, 0.1879, 0.2062], ["N", 0.6551, 0.6605, 0.411], ["B", 0.8109, 0.4449, 0.2496], ["O", 0.9614, 0.6545, 0.1158], ["O", 0.9069, 0.0821, 0.3396], ["B", 0.6538, 0.0729, 0.2283], ["O", 0.7292, 0.421, 0.3129], ["N", 0.7132, 0.7373, 0.0411], ["Mg", 0.4691, 0.0512, 0.1813], ["O", 0.9232, 0.8058, 0.57], ["B", 0.6606, 0.0873, 0.6907], ["O", 0.4045, 0.6677, 0.251], ["O", 0.7515, 0.1027, 0.9785], ["B", 0.73, 0.9275, 0.8083], ["O", 0.8633, 0.8236, 0.9558], ["B", 0.952, 0.7645, 0.6612], ["B", 0.1838, 0.9584, 0.4531], ["O", 0.3856, 0.1287, 0.3181], ["B", 0.4709, 0.0877, 0.6613], ["O", 0.0217, 0.5992, 0.9374], ["O", 0.042, 0.4516, 0.2929], ["O", 0.3345, 0.4281, 0.2529], ["O", 0.1819, 0.4496, 0.8049], ["B", 0.7966, 0.1486, 0.5488], ["B", 0.8259, 0.8071, 0.5063], ["O", 0.0087, 0.042, 0.5291], ["B", 0.4405, 0.3986, 0.8816], ["B", 0.1315, 0.5559, 0.5027], ["B", 0.8001, 0.0987, 0.3569], ["O", 0.582, 0.0319, 0.296], ["B", 0.374, 0.652, 0.5915], ["O", 0.7486, 0.118, 0.258], ["B", 0.2669, 0.5195, 0.8272], ["Mg", 0.0712, 0.5748, 0.7612], ["B", 0.4677, 0.7769, 0.4783], ["O", 0.0461, 0.2527, 0.2482], ["B", 0.4653, 0.7437, 0.2131], ["O", 0.4724, 0.7307, 0.9073], ["O", 0.6894, 0.856, 0.8841], ["O", 0.5876, 0.4701, 0.5756], ["O", 0.6102, 0.616, 0.7974], ["O", 0.8625, 0.2304, 0.876], ["N", 0.9456, 0.4513, 0.8417], ["B", 0.172, 0.8679, 0.2772], ["B", 0.3273, 0.8825, 0.1617], ["B", 0.755, 0.8047, 0.9597], ["B", 0.8825, 0.5775, 0.1139], ["O", 0.3915, 0.061, 0.7391], ["O", 0.8269, 0.5516, 0.2055], ["Mg", 0.6315, 0.4829, 0.4181], ["B", 0.0067, 0.3706, 0.2191], ["O", 0.6611, 0.9874, 0.7455], ["O", 0.2135, 0.2065, 0.3178], ["O", 0.8381, 0.9381, 0.7987], ["O", 0.2311, 0.6261, 0.7983], ["B", 0.2842, 0.1191, 0.3594], ["Mg", 0.6199, 0.465, 0.7302], ["B", 0.0868, 0.0054, 0.6136], ["O", 0.4432, 0.0601, 0.5609], ["O", 0.1272, 0.2778, 0.7469], ["O", 0.116, 0.7313, 0.0263], ["O", 0.516, 0.3856, 0.8081], ["Mg", 0.3579, 0.841, 0.933], ["B", 0.5426, 0.6748, 0.8524], ["B", 0.1646, 0.7935, 0.1006], ["Mg", 0.3533, 0.5631, 0.3557], ["O", 0.2892, 0.182, 0.8529], ["O", 0.3559, 0.4846, 0.873], ["O", 0.1116, 0.8277, 0.1962], ["Mg", 0.973, 0.2962, 0.9592], ["B", 0.9391, 0.5254, 0.9327], ["O", 0.588, 0.2126, 0.9848], ["O", 0.2342, 0.3712, 0.1098], ["B", 0.8388, 0.1723, 0.9647], ["O", 0.2383, 0.1441, 0.0365], ["B", 0.0309, 0.6661, 0.0297], ["O", 0.4661, 0.8587, 0.4083], ["O", 0.1474, 0.1076, 0.647], ["B", 0.2752, 0.7295, 0.7639], ["Mg", 0.2925, 0.0302, 0.5984], ["O", 0.2675, 0.8232, 0.0774], ["O", 0.4388, 0.8448, 0.1611], ["O", 0.1822, 0.5439, 0.2034], ["N", 0.2542, 0.0406, 0.4357], ["O", 0.0597, 0.2103, 0.4381], ["B", 0.1434, 0.3582, 0.0538], ["O", 0.0767, 0.1049, 0.8273], ["B", 0.6282, 0.6938, 0.3154], ["O", 0.7488, 0.1105, 0.4559], ["O", 0.8351, 0.8597, 0.4137], ["B", 0.1176, 0.1638, 0.7415], ["B", 0.6559, 0.1316, 0.0254], ["N", 0.3669, 0.0125, 0.9363], ["O", 0.891, 0.2035, 0.5358], ["O", 0.8913, 0.3606, 0.2214], ["B", 0.3542, 0.0824, 0.8461], ["Mg", 0.3405, 0.2659, 0.2198], ["O", 0.5525, 0.7628, 0.5529], ["N", 0.5892, 0.723, 0.2169], ["O", 0.9979, 0.9413, 0.8933], ["O", 0.3898, 0.6955, 0.4871], ["O", 0.3265, 0.7261, 0.6632], ["O", 0.2608, 0.8223, 0.82], ["O", 0.4073, 0.5442, 0.6134], ["O", 0.742, 0.7586, 0.5574], ["O", 0.5628, 0.1404, 0.6806], ["B", 0.9846, 0.1538, 0.4965], ["O", 0.165, 0.9257, 0.5617], ["B", 0.2544, 0.4545, 0.1878], ["B", 0.1535, 0.344, 0.8316], ["B", 0.9006, 0.8984, 0.8822], ["O", 0.772, 0.4178, 0.7406], ["B", 0.6493, 0.7293, 0.5093], ["O", 0.327, 0.0039, 0.1326]]}, "run_times": ["r²SCAN and HSE06 on the channel's crystal in our DFT code (4 atoms): 11 s on 16 vCPUs (Intel Xeon).", "melt, quench and vibrations of the glass with PET-MAD, 6 runs (140 atoms): 2,508 to 3,139 s each on 4 vCPUs (AMD EPYC).", "r²SCAN relaxation of the glass in our DFT code, 6 runs (140 atoms): 161 to 711 s each on 16 vCPUs (AMD EPYC, Intel Xeon).", "levels of the glass in our DFT code, once with HSE06 and twice with dielectric-dependent PBE0, 6 runs (140 atoms): 285 to 620 s each on 16 vCPUs (AMD EPYC, Intel Xeon).", "melt and quench of the insulator on the channel with PET-MAD, 10 runs (319 atoms): 1,240 to 3,210 s each on 16 vCPUs (AMD EPYC, Intel Xeon).", "r²SCAN relaxation of the stack in our DFT code, 10 runs (409 atoms): 488 to 840 s each on 16 vCPUs (AMD EPYC)."]}